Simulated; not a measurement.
{"formula": "LiY(BH4)4", "space_group": "P-42m", "property": "spin–orbit splittings at the band edges", "method": {"name": "r²SCAN with spin–orbit coupling", "program": "dft", "known_error": "In our tests on 11 semiconductors with no atom heavier than tellurium, r²SCAN's split-off energies were typically 5% under the measured ones (in Carrier and Wei, arXiv:cond-mat/0403409), while its gaps are usually too narrow, and its spin splittings have had only one test against measurement (Sakano et al., arXiv:1205.3005)."}, "notes": ["The bands, and so the gap, were made self-consistent with spin–orbit coupling, with no atom moved.", "Coordinates of k are in the reciprocal axes of the conventional cell.", "The remaining notes are on the crystal's structure and ground state.", "The gap in r²SCAN+rVV10 is typically 20 to 30% too narrow, by our tests."], "structure": {"cell": {"a": 6.128, "c": 5.538}, "sites": [["Li", "1a", 0, 0, 0], ["Y", "1d", 0.5, 0.5, 0], ["B", "4n", 0.2517, 0.2517, 0.2197], ["H", "4n", 0.131, 0.131, 0.3258], ["H", "4n", 0.2344, 0.2344, 0.9974], ["H", "8o", 0.2131, 0.4442, 0.2664]], "relaxed_in": "r²SCAN+rVV10", "starting_structure": "a calculated one from the Materials Project"}, "values": {"r²SCAN_gap_without_the_coupling_eV": 6.07, "r²SCAN_gap_with_the_coupling_eV": 6.05, "valence_top_at": "M", "conduction_bottom_at": "near k = (0.13, 0.13, 0)", "valence_spin_splitting_meV": 0, "valence_spin_splitting_coefficient_α_eV_Å": "under 0.05", "conduction_spin_splitting_meV": 32}, "ground_state": {"method": "r²SCAN+rVV10", "program": "dft", "energy_above_hull_meV_per_atom": 15, "magnetic_order": "none"}, "notes_on_the_results": {"notes": ["Without the coupling, neither edge is a threefold level that lies clear of the other bands, so no split-off energy is given.", "Spins at the valence edge: the band's two branches lie within 1 meV of each other. Near M they have no splitting that is linear in k, or one with a coefficient under 0.05 eV Å.", "Spins at the conduction edge: the band's two branches lie 32 meV apart. The edge lies 0.181 Å⁻¹ from Γ, where time reversal makes them meet, and 45 meV lower than the band there. That is more than the splitting, so the edge has been moved by something else, and no linear coefficient describes it. Close to Γ the band's branches part by 2αk, with α of 0.15 eV Å across [0 0 1] and next to nothing along it, which doesn't count as the edge's.", "The remaining notes are on the crystal's structure and ground state.", "The crystal's relaxation began in space group P-42c with 44 atoms in the primitive cell, and ended within 0.03 Å of the higher symmetry of space group P-42m."]}, "run_times": {"this_property": ["r²SCAN single point, 2 runs (22 atoms): 7 s (180 k-points) and 8 s (48 k-points) on 4 vCPUs (AMD EPYC).", "r²SCAN single point with band energies (22 atoms, 48 k-points, bands at 55 k-points): 8 s on 16 vCPUs (AMD EPYC).", "r²SCAN single point with band energies, 2 runs (22 atoms, 48 k-points): 10 s (bands at 30 k-points) and 10 s (bands at 23 k-points) on 4 vCPUs (AMD EPYC).", "r²SCAN+SOC single point with band energies (22 atoms, 48 k-points, with a search for the band edges over many further k-points): 15 s on 16 vCPUs (AMD EPYC).", "Together these used 8.5 vCPU-minutes."]}}